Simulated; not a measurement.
{"defect": "a dangling bond on Si, backed by two Si and one O", "passivant": "As in place of the Si", "place": "0.8 Å into the Si₀.₇₅Ge₀.₂₅ from interface 2, strained Si₀.₇₅Ge₀.₂₅(001) under SiO₂", "stack": "SiO₂ on strained Si₀.₇₅Ge₀.₂₅(001)", "series": ["one dangling bond's passivants (at H111, a dangling bond on Si, backed by two Si and one O) in a stack of SiO₂ on strained Si₀.₇₅Ge₀.₂₅(001), by the passivant", "As in place of the Si on the dangling bonds in a stack of SiO₂ on strained Si₀.₇₅Ge₀.₂₅(001)"], "model": "The clean cell has 208 atoms and is 10.9 × 10.9 Å in the plane. It repeats 18 Å of Si₀.₇₅Ge₀.₂₅ and 12 Å of amorphous SiO₂, with no vacuum. In the plane the Si₀.₇₅Ge₀.₂₅ has r²SCAN's lattice constant of Si (a = 5.444 Å). The alloy is ordered, but its atoms that bond to the film's anions are all Si, and so are those that bear H. Its band edges are those of a 16-atom cell of another order, which in r²SCAN lay within 0.06 eV (about 10% of the gap) of the mean of six random 64-atom ones. The film is one small, fully bonded network of about 2.2 g/cm³, which stands in for the glass. The channel's atoms with one, two and three bonds to O number 2, 5 and 2 at interface 1, and 2, 5 and 0 at interface 2. The cell has the bonds of a model of SiO₂ on Si(001). That is one of 48 networks that were annealed by switching bonds under a model of springs, with six H atoms on chosen sorts of site. The learned potential PET-MAD relaxed the lowest, and r²SCAN chose among eight for a low energy, a clean gap, a small field in the channel and a usual density. The cell was aged until 47 anneals and pushes with PET-MAD proposed nothing that r²SCAN put 0.01 eV lower. r²SCAN then relaxed its atoms and its period. A real interface has many local structures, and this is only one. The disorder of so small a cell leaves a built-in field of about 0.5 V/nm in the film, in HSE06, which shifts its levels with depth. The alloy's order has two planes of pure Si and two of half Ge in turn, which a trend with depth will follow. The three planes beside interface 2 have no Ge.", "method": "Plane-wave PAW DFT in our DFT code, with waves that fade out about a cutoff of 510 eV and end at 561, the one k-point (¼, ¼, ¼) and 0.01 eV of Gaussian smearing. The meta-GGA r²SCAN and the screened hybrid HSE06 each relaxed all the atoms, at a fixed lattice. The learned potential PET-MAD, which knows no charge, relaxed 11 starts of the bare defect and 15 with the passivant, and proposed their forms. Rough neutral single points, and then the relaxed states' orbitals, suggested which charges could be stable with the Fermi level between about -1.6 and 2.5 eV on HSE06's scale below. No charge past ±4 was tried, nor past ±2 in a cell that differs from the clean one only by an O atom or an added H. r²SCAN relaxed the likeliest forms, and any that were built by rule, with the charge +1, 0 or −1 when bare and 0, −1 or −2 with the passivant. HSE06 relaxed the lowest of them, and further starts. Each charge's lowest state was then solved again with a free spin and a search for lower electronic states. A charge counts only if it stays at the defect, and its periodic images are removed by this study's own solution of Komsa and Pasquarello's model for layered dielectrics. The single points are only of the charges that HSE06 holds. So small a cell can't show a shallow level. A layer's band edges are calculated apart, in the same functional on a k-mesh, and lined up by the potential at its inner atoms. They are the bulk material's, and lack a thin layer's confinement, though a monolayer's are those of the lone sheet. A crystal's have r²SCAN's shift from spin–orbit coupling, which nothing else has, and a glass's lie in the tails of its bands. No energy has vibrations or temperature.", "known_errors": "Against 10 measured activation energies of H₂'s reaction with dangling bonds and of the H's loss, with zero-point terms, HSE06 was 0.35 eV off on average (16% of their size). That missed our marks, but beat predicting no change between like cases. The others' mean misses were: HISS 0.36 eV (17%), r²SCAN 0.39 eV (18%). At the Si and Ge of a channel, its barriers counted from H₂ in the gas were on average 0.33 eV too low (21%), and its energies to free an H atom 0.48 eV too high (18%). Some of the measured barriers count from H₂ dissolved in the oxide, which could move that first error by 0.1 eV (6%) either way. Those are all in Si, SiGe, SiC or SiO₂, and no other material's, passivant's or step's energy was checked. r²SCAN's anharmonic X–H stretches were on average 2.6% from 12 measured ones, some of them on free surfaces. That failed our check, as it did no better between like cases than predicting no change. Against 10 measured levels of dangling bonds at Si and SiC under SiO₂, HSE06 was 0.58 eV off on average (28% of the gap). That failed our check, as it did no better between like cases than predicting no change. On Si its +1/0 levels were on average 0.31 eV too low (28%), and its 0/−1 levels 0.13 eV too high (12%). On SiC those of a C adatom over a second-layer C, which may not be the measured centre, were 2.01 eV too high (62%). Against 46 measured levels of main-group defects in bulk crystals, placed in the middle of such stacks' channels, HSE06 gave a value for 43, and was 0.13 eV off on average (7% of the gap). That missed our marks, but beat predicting no change between like cases. Against 24 measured levels of transition metals placed likewise, HSE06 was 0.18 eV off on average (13% of the gap). That passed our check. Against 9 measured levels in insulators, which are less surely assigned, HSE06 gave a value for 7, and was 0.54 eV off on average (8% of the insulator's calculated gap), mostly too low. That missed our marks, but beat predicting no change between like cases. Against 36 measured valence offsets at insulators, HSE06 was 0.73 eV off on average (36% of their size), mostly too low. That missed our marks, but beat predicting no change between like cases. HSE06's isotropic hyperfine couplings were a median of 22% from 9 measured ones. That missed our marks, but beat predicting no change between like cases. A 4×4 k-mesh moved r²SCAN's formation energies of seven defects by up to 0.03 eV (about 1%) in a stack on Si that is 12 Å wide, and a Si vacancy's by 0.18 eV (about 5%) in one of 11 Å. The search for forms had one round unless the method says two, and it can miss a lower one, above all in a glass. After one round, a harder search put some charge over 0.1 eV lower in r²SCAN in 18 of 70 random defects, by 0.55 eV on average (19% of those formation energies) and up to 1.3. After two, a third round did so in 8 of 50 others, by 0.47 eV on average (23% of those formation energies) and up to 1.0. A state with fewer than two unpaired electrons had our DFT code's light search for lower electronic states, and its standard one lowered none of 180 such states. In 139 defects, VASP's r²SCAN levels on the same structures differed by 0.02 eV on average (0.8% of the first layer's HSE06 gap). In 73 cases drawn at random, a wider search from another seed found a passivated form over 0.1 eV lower in r²SCAN for 21, by up to 3.44 eV (74% of its binding energy). In 69 cases, VASP's r²SCAN binding energy on the same structures differed by 0.03 eV on average (0.5%).", "notes": ["At a level outside the gap of Si₀.₇₅Ge₀.₂₅, one of the two charges would in time give its carrier to those bands. It stays at the defect here, since this thin cell's gap is wider or its own atoms hold it."], "conventions": "Edges, levels and orbitals count from each functional's own valence edge of Si₀.₇₅Ge₀.₂₅, where that layer comes nearest to the bare defect. A built-in field makes that edge vary with depth, which moves any energy that changes the charge. A binding energy is what it takes to remove the passivant, and a reaction energy is negative where passivation gives energy off. A solid element has its r²SCAN structure, with rVV10 for As, a dense k-mesh, and no spin unless it's Cr, Mn, Fe, Co or Ni. An energy at an edge or at mid-gap has the Fermi level there in Si₀.₇₅Ge₀.₂₅, and each defect in its lowest held charge. Atoms keep their numbers in the clean stack, added ones follow those, and z runs across the layers. Each near atom is at its periodic image nearest the defect, so a bond may cross the cell's edge. An IAO charge is an atom's charge in our DFT code's intrinsic atomic orbitals.", "band_edges_eV": {"HSE06": {"Si₀.₇₅Ge₀.₂₅": {"valence": 0.0, "conduction": 0.91}, "amorphous SiO₂": {"valence": -4.39, "conduction": 3.08}}, "HISS": {"Si₀.₇₅Ge₀.₂₅": {"valence": 0.0, "conduction": 1.17}, "amorphous SiO₂": {"valence": -4.91, "conduction": 3.64}}, "TASK": {"Si₀.₇₅Ge₀.₂₅": {"valence": 0.0, "conduction": 0.84}, "amorphous SiO₂": {"valence": -4.13, "conduction": 4.37}}, "r²SCAN": {"Si₀.₇₅Ge₀.₂₅": {"valence": 0.0, "conduction": 0.57}, "amorphous SiO₂": {"valence": -3.77, "conduction": 2.59}}, "G₀W₀ from HSE06, in the bulk crystal, on HSE06's scale, with no like correction to the defect's levels": {"known_error": "G₀W₀'s edges aren't shown to be better than the hybrids'.", "Si₀.₇₅Ge₀.₂₅": {"valence": -0.55, "conduction": 0.63}}}, "reaction_energy_at_mid-gap_eV": {"exchanging atoms with grey As and Si": {"HSE06": 0.01, "HISS": 0.07, "r²SCAN": 0.06}}, "effect on the gap of Si₀.₇₅Ge₀.₂₅": {"bare, it has a deep level in the gap; with the passivant, it is neutral across the gap": ["HSE06", "HISS", "TASK", "r²SCAN"]}, "lowest_held_charges_as_the_Fermi_level_rises_through_that_gap": {"bare": {"HSE06": ["+1", "0"], "HISS": ["+1", "0"], "TASK": ["+1", "0"], "r²SCAN": ["+1", "0"]}, "passivated": {"HSE06": ["0"], "HISS": ["0"], "TASK": ["0"], "r²SCAN": ["0"]}}, "charge_transition_levels_eV": {"bare": {"+1/0": {"HSE06": 0.31, "HISS": 0.42, "TASK": 0.11, "r²SCAN": 0.06}, "0/−1": {"HSE06": 1.05, "HISS": 1.46, "TASK": 1.04, "r²SCAN": 0.9}}, "passivated": {"0/−1, which are never the lowest together in HSE06": {"HSE06": 1.99, "HISS": 2.33, "TASK": 1.74, "r²SCAN": 1.66}, "0/−2": {"HSE06": 1.65, "HISS": 2.0, "TASK": 1.43, "r²SCAN": 1.32}, "−1/−2, which are never the lowest together in HSE06": {"r²SCAN": 0.98}}}, "agreement_of_the_functionals": {"all_give_the_reaction_with_the_elements_one_sign": true}, "bare_at_mid-gap_in_HSE06": [{"charge": "0", "net_spin_moment_mu_B": 1, "atoms": [{"atom": "Si1", "bonds_angstrom": {"O154": 1.634, "Si10": 2.321, "Si9": 2.327}, "bond_angles_degrees": [109.9, 110.3, 117.2], "iao_charge": 0.55, "iao_charge_in_the_clean_stack": 0.69}], "largest_move_of_a_host_atom_angstrom": {"within 5 Å": 0.39, "beyond": 0.07}, "hirshfeld_spins": {"Si1": 0.53}, "hyperfine_couplings_MHz": [{"atom": "Si1", "isotope": "Si-29", "isotropic": -474.5, "principal_values": [-604.9, -411.6, -407.0]}, {"atom": "Si22", "isotope": "Si-29", "isotropic": -43.3, "principal_values": [-53.4, -39.0, -37.5]}, {"atom": "O187", "isotope": "O-17", "isotropic": -42.9, "principal_values": [-51.1, -38.8, -38.7]}, {"atom": "Si9", "isotope": "Si-29", "isotropic": -32.5, "principal_values": [-42.6, -29.0, -25.9]}], "localised_orbitals": [{"eV": -0.06, "spin": "up", "filling": 1.0, "share_on_the_near_atoms": 0.81, "largest_shares": {"Si1": 0.41, "Si9": 0.08, "Si10": 0.07, "O154": 0.06}}], "included_correction_for_periodic_images_eV": 0.0}], "passivated_in_HSE06": [{"charge": "0", "net_spin_moment_mu_B": 0, "atoms": [{"atom": "As209", "bonds_angstrom": {"O154": 1.811, "Si10": 2.418, "Si9": 2.419}, "bond_angles_degrees": [96.4, 98.5, 100.3], "iao_charge": 0.39}], "new_bonds_angstrom": {"Si9–As209": 2.42, "Si10–As209": 2.42, "O154–As209": 1.81}, "largest_move_of_a_host_atom_angstrom": {"within 5 Å": 0.18, "beyond": 0.07}, "included_correction_for_periodic_images_eV": 0.0, "near_atoms_angstrom": {"As209": [0.0, 0.0, 0.0], "O154": [-1.16, -1.29, -0.52], "Si10": [1.29, -1.39, 1.5], "Si9": [-1.35, 1.15, 1.65], "O187": [2.29, 1.59, -0.87], "Si129": [-1.89, -1.7, -1.9], "O178": [1.04, 1.05, -3.14], "O156": [-1.97, 2.85, -0.88], "O189": [-2.55, -0.39, -2.62], "Si133": [2.48, 1.25, -2.44], "Si6": [-2.89, 2.34, 0.36], "Si4": [2.44, -2.99, 0.17], "Si17": [0.04, 2.65, 2.83], "Si18": [2.72, -0.02, 2.82], "O199": [-0.91, -2.48, -2.93], "Si2": [2.9, 2.72, 0.17], "Si19": [-0.04, -2.77, 2.86]}}, {"charge": "−1", "net_spin_moment_mu_B": 1, "atoms": [{"atom": "As209", "bonds_angstrom": {"Si9": 2.343, "Si10": 2.358}, "bond_angles_degrees": [102.7], "iao_charge": -0.05}], "new_bonds_angstrom": {"Si8–O154": 1.84, "Si9–As209": 2.34, "Si10–As209": 2.36}, "largest_move_of_a_host_atom_angstrom": {"within 5 Å": 0.85, "beyond": 0.17}, "hirshfeld_spins": {"As209": 0.6}, "hyperfine_couplings_MHz": [{"atom": "As209", "isotope": "As-75", "isotropic": 43.2, "principal_values": [-181.1, -179.3, 490.0]}, {"atom": "O154", "isotope": "O-17", "isotropic": -98.4, "principal_values": [-118.4, -88.6, -88.3]}, {"atom": "Si17", "isotope": "Si-29", "isotropic": -51.3, "principal_values": [-56.4, -49.5, -48.0]}, {"atom": "O187", "isotope": "O-17", "isotropic": -32.8, "principal_values": [-39.7, -29.4, -29.2]}], "localised_orbitals": [{"eV": 0.2, "spin": "up", "filling": 1.0, "share_on_the_near_atoms": 0.78, "largest_shares": {"As209": 0.45, "O154": 0.08}}], "included_correction_for_periodic_images_eV": 0.07}, {"charge": "−2", "net_spin_moment_mu_B": 0, "atoms": [{"atom": "As209", "bonds_angstrom": {"Si9": 2.302, "Si10": 2.324}, "bond_angles_degrees": [104.8], "iao_charge": -0.37}], "new_bonds_angstrom": {"Si8–O154": 1.8, "Si9–As209": 2.3, "Si10–As209": 2.32}, "largest_move_of_a_host_atom_angstrom": {"within 5 Å": 0.85, "beyond": 0.49}, "localised_orbitals": [{"eV": 0.97, "spin": "both", "filling": 1.0, "share_on_the_near_atoms": 0.74, "largest_shares": {"As209": 0.44}}], "included_correction_for_periodic_images_eV": 0.2}], "run_times": ["r²SCAN relaxation in our DFT code, 11 runs (207 to 208 atoms): 37 to 151 s each on 16 vCPUs (AMD EPYC).", "search of the defect's forms with the learned potential PET-MAD, 2 runs (207 atoms): 125 to 169 s each on 16 vCPUs (AMD EPYC).", "r²SCAN single point with a search for lower states in our DFT code, 4 runs (207 to 208 atoms): 79 to 110 s each on 16 vCPUs (AMD EPYC).", "r²SCAN rough single points on the proposed forms in our DFT code, 4 runs (207 atoms): 13 to 122 s each on 16 vCPUs (AMD EPYC, Intel Xeon).", "HSE06 relaxation in our DFT code, 4 runs (207 to 208 atoms): 206 to 392 s each on 16 vCPUs (AMD EPYC).", "HSE06 single point with a search for lower states in our DFT code, 4 runs (207 to 208 atoms): 30 to 34 s each on one H100.", "HSE06 relaxation in our DFT code (207 atoms): 24 s on one H200.", "HSE06 single point with a search for lower states in our DFT code, 3 runs (207 atoms): 31 to 36 s each on one H200.", "HISS single point with a search for lower states in our DFT code, 4 runs (207 to 208 atoms): 46 to 58 s each on one H200.", "TASK single point with a search for lower states in our DFT code, 4 runs (207 to 208 atoms): 87 to 117 s each on 16 vCPUs (AMD EPYC).", "r²SCAN relaxation in our DFT code, 7 runs (207 to 208 atoms): 10 to 23 s each on one H100.", "r²SCAN single point with a search for lower states in our DFT code, 3 runs (207 atoms): 12 to 15 s each on one H100.", "HSE06 relaxation in our DFT code, 3 runs (207 atoms): 15 to 23 s each on one H100.", "HISS single point with a search for lower states in our DFT code, 3 runs (207 atoms): 45 to 52 s each on one H100.", "TASK single point with a search for lower states in our DFT code, 3 runs (207 atoms): 11 to 14 s each on one H100."]}